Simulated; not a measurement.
{"formula": "MgTa2O6", "space_group": "P4_2/mnm", "property": "the electronic and static permittivities, Born charges and optical vibrations at Γ", "method": {"name": "the dielectric response, starting from the crystal as relaxed in PBE", "program": "our DFT code", "run_in": "PBE", "as_run": ["Our DFT code calculated the response to a field and the vibrations at Γ by perturbation theory in PBE, for the relaxed crystal."], "by_quantity": ["birefringence: PBE, of the electrons alone, at long wavelengths; in size", "refractive index: PBE, of the electrons alone, at long wavelengths"], "in_general": "Perturbation theory gives the electronic permittivity and, except in most magnets, the Born charges. Where it can't take the ground state's functional, another stands in. Harmonic vibrations give the ions' part. Against measurements, r²SCAN's electronic permittivity was typically 5% off (HSE06's 2%), at worst 31% high or 66% low, and the top frequency 3%. Across 120 crystals, r²SCAN's static permittivity was typically 4% off below 20, and 21% above. Our DFT code gives the electrons' response and force constants. A repeat uses VASP. Our own scripts take slopes where runs give only forces or Berry phases, impose symmetry and sum rules, find the modes, and apply Gonze and Lee's formulas."}, "notes": ["Our DFT code calculated the response to a field and the vibrations at Γ by perturbation theory in PBE, for the relaxed crystal."], "caution": "Some of these results are doubtful; see the notes after them.", "values": {"electronic_permittivity": 5.08, "static_permittivity": 35.4, "refractive_index": 2.253, "birefringence": 0.101, "lowest_optical_vibration_at_Γ_in_cm⁻¹": 16, "highest_vibration_at_Γ_without_the_longitudinal_shift_in_cm⁻¹": 853, "highest_vibration_at_Γ_with_the_longitudinal_shift_in_cm⁻¹": 853}, "structure": {"cell": {"a": 4.774, "c": 9.25}, "sites": [["Mg", "2a", 0, 0, 0], ["Ta", "4e", 0, 0, 0.332], ["O", "4f", 0.3114, 0.3114, 0], ["O", "8j", 0.2972, 0.2972, 0.3236]], "relaxed_in": "PBE", "starting_structure": "a measured one from the Crystallography Open Database"}, "notes_on_the_results": {"notes": ["Electronic permittivity ε∞, with the ions held: 4.92 in the plane of a and b and 5.38 along c, with a mean of 5.08. Well below the gap and above the vibrations, the mean gives a refractive index of 2.253, and the birefringence is 0.101, with the higher index for a field along c.", "Born charges in e, as means over directions: Mg +2.40 (principal values +2.07, +2.53 and +2.59), Ta +7.17 (principal values +6.07, +7.65 and +7.78), O1 −2.60 (principal values −4.16, −2.39 and −1.26), O2 −2.88 (principal values −5.43, −1.88 and −1.33).", "Static permittivity, with the ions free and the cell held: 34.9 in the plane of a and b and 36.5 along c, with a mean of 35.4. Of the 30.3 that the ions add to the mean, 15.0 comes from the vibration at 204 cm⁻¹ (kinetic energy 74% O and 23% Ta) and 9.91 from that at 260 cm⁻¹ (80% O and 20% Ta). The lowest vibration that adds 0.1 or more is at 145 cm⁻¹ (65% Ta and 27% Mg), and adds 0.12. The polar vibrations' mean frequency, weighted by what each adds and taken over inverse squares, is 233 cm⁻¹.", "Optical vibrations at Γ, without the longitudinal shift, run from 16 to 853 cm⁻¹, and number 51. The lowest one's kinetic energy is 100% Ta, and the highest one's 99% O. With the field that a long polar wave brings, the polar vibrations reach 847 cm⁻¹ at most, so the highest frequency is still the 853 of one that isn't polar.", "The lowest frequency is too near zero to tell whether the crystal would distort, since for such a vibration a real one under 20 cm⁻¹ can't be told from an imaginary one."], "on_the_method": {"caveats": ["The lowest frequency is too near zero to tell whether the crystal would distort, since for such a vibration a real one under 20 cm⁻¹ can't be told from an imaginary one."]}}, "run_times": {"this_calculation": ["Our DFT code, PBE DFPT Γ-point phonons, permittivity and Born charges with their ground state (18 atoms, 64 k-points, 64-point k-mesh for the field's response in a reduced basis): 98 s on 16 vCPUs (Intel Xeon)."]}}